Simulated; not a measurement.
{"title": "A matched pair for the selective deposition of Ru: Ru(PhEt)(Et-chd), with no inhibitor, on Ru(0001) and on methylated SiO₂", "precursor": "Ru(PhEt)(Et-chd) [(1-ethyl-1,4-cyclohexadiene)(ethylbenzene)ruthenium]", "co-reactant": "H₂ [hydrogen]", "series": ["Selective deposition: each precursor, with no inhibitor, on two surfaces. The first is bare Ru(0001), and the second is amorphous SiO₂ with 4.1 Si–CH₃ per nm²", "Selective deposition: Ru(PhEt)(Et-chd) [(1-ethyl-1,4-cyclohexadiene)(ethylbenzene)ruthenium], with no inhibitor, on two surfaces. The first is bare Ru(0001), and the second is each member in turn"], "method": "Plane-wave PAW DFT, on periodic slabs. Learned potentials quenched any glass and proposed the poses and paths, and r²SCAN+rVV10 refined the lowest, so it gives the structures, bond lengths and charges. The other functionals' energies are single points on those structures, with hybrids only where the slab has a gap. A lower pose or path may exist, and only a few sorts of first reaction were searched.", "known_errors": "Such calculations failed our test of whether they predict a measured selectivity. A kinetic rule, which we fixed beforehand, turned their energies into a call of growth on one surface, on the other, or with no selectivity. It was right for 22 of 50 published cases (44%), where always saying “no selectivity” is right for 25. Of the 25 selective cases it got 6 and had 3 backwards, and it called 9 of the other 25 selective. Where all the functionals agreed it was right for 19 of 38. On 24 further cases it got 11, as does that same guess. This tests the slabs, the energies and that rule together, and says nothing of any one energy's accuracy. The simpler comparisons of rates that are given here weren't tested themselves, and neither they nor the methods' agreement should be read as a forecast of whether or where a film grows. Each surface is one small, ideal patch, which is taken to stay as it is. A rate is that of the most reactive site that was found, however scarce, so a face with few such sites can seem as reactive as one with many. Steps, grain boundaries, dirt, later reactions, the precursor's decomposition in the gas and the growth of nuclei are left out, so a ratio of first steps' rates isn't a film's selectivity. This method's transition states missed our check against measurements: r²SCAN+rVV10 put 18 of 19, mostly of small molecules on silicon and metals, lower against the gas than experiments do, and was off by 0.38 eV on average (76% of their mean size, or 3.7 decades in a rate at 250 °C), and rev-vdW-DF2 by 0.30 eV (59%). A second check judged r²SCAN+rVV10's mean errors by pass marks that we fixed beforehand. Its measurements are mostly of small molecules, and its desorptions mostly of weakly bound ones, near 200 K. The 55 free-energy barriers to desorption from metals were 22% off, mostly too high, which passes, but is no better than guessing one value for all (rev-vdW-DF2 was 30% off, mostly too low, and misses). Without Au and Ag r²SCAN+rVV10's error is 32%, which would miss. The 31 on bare oxides and graphite were 18% off, which passes (rev-vdW-DF2 was 29% off, and misses). The 20 prefactors of desorption were 1.5 decades off, mostly too high, which only just passes, but is no better than guessing one value for all. The 16 free-energy barriers to a first reaction on metals were 26% off, mostly too low, which misses (rev-vdW-DF2 was 26% off, mostly too low, and misses). The 14 free-energy barriers to a layer's decomposition on metals were 51% off, mostly too high, which misses, and is no better than guessing one value for all (rev-vdW-DF2 was 50% off, and misses). The worst was four times too high, in a perfect layer that left its fragments no free site, and 3 more layers gave no value. The 10 chances that a precursor reacts at a collision were 4.2 decades off, too high in 8, which misses, and is no better than guessing one value for all (rev-vdW-DF2 was 4.0 decades off, too high in 8, and misses). About half of those references are our estimates from the dose that saturates a face, whereas the calculation is for its best site. The 12 chances that H₂ or CH₄ reacts at a collision with a metal were 1.6 decades off, too high in 12, which passes (rev-vdW-DF2 was 1.0 decades off, too high in 10, and passes). The 43 full layers' densities were 27% off, which misses. On metals the outcome was right for 42 of 43 molecules that react on heating, and 18 of 27 that leave whole, which misses. Another 5 of its slowest cases hadn't ended. No rate was checked for a precursor of Mo, Ru or Hf, on a native oxide, or for any precursor on a layer. The methylated SiO₂ slab may not be in its lowest form. ", "definitions": "Energies are electronic ones, in eV, with no zero-point term. A binding energy, a top and a reaction energy count from the surface and the molecule apart, and are negative where they lie lower. A reaction's top is its highest saddle, or what stands in for one, and its products may lie higher still. Its barrier is that top above the whole molecule's bound state, as it's given. No barrier was searched between that state and the gas or a path's start, so the desorption barrier is taken as the binding's size. A reaction's values are those of the site where its path was followed, and its product may lie lower at another. A table of the fastest reaction's rates takes each method's own fastest at each temperature. A star marks what is bound to the surface, and ·H a molecule or ligand that has taken up a hydrogen.", "rates": {"about": "Rates are by transition-state theory, from each named method's energies on r²SCAN+rVV10's structures, with a value for each temperature. The spread is the range of the methods' logarithms. rev-vdW-DF2 and optB88-vdW are close kin, so their agreement shows little. Gases are ideal, with their translation, rigid rotation, symmetry number and spin. Calculated vibrations are r²SCAN+rVV10's harmonic ones, of the whole molecule and of the surface's light atoms that it engages. A small imaginary one counts as real, and any under 50 cm⁻¹ is raised to that. Estimated vibrations come from a rule of ours, which turns a gas's rigid motions into soft vibrations and is fitted to calculated ones, so their prefactors are only typical ones. On 919 calculated states, most of them outside that fit, it misses the free energy's thermal part by 12% on average (about 13-fold in a rate at 280 °C), and by far more with bulky ligands, so it's shifted to match a like calculated state where there is one. Every site is taken to cover 0.2 nm², to match the calculated one, to ignore its neighbours and to trap each molecule that strikes it while it's empty. Desorption follows from that by detailed balance. “At once” marks a constant over kT/h, about 10¹³ s⁻¹, where this theory fails and no spread is given. A reaction's rate is how fast an unreacted site is converted for good, if that were its only reaction. A product can fall back until its by-product leaves, or until a further step uses it up, which is assumed to take a second. Only the time that a site spends unreacted is counted, so a rate can exceed that step's. An H atom that splits off an arriving molecule on a metal is assumed not to return. The rate includes the wait for a molecule, so it can't exceed the collisions, and methods that all reach that limit may still differ on the barrier. Tunnelling, other conformers and a weakly bound molecule's free gliding are left out, so the spread isn't the whole error. These are single steps on an ideal face, and not rates of growth.", "celsius": [150, 250, 350], "pressures_Pa": {"precursor": 10, "co-reactant": 100}}, "surfaces": {"Ru(0001)": {"is": "bare Ru(0001)", "work_function_eV": {"r²SCAN+rVV10": 5.15}}, "methylated SiO₂": {"is": "amorphous SiO₂ with 4.1 Si–CH₃ per nm²", "note": "This is one patch of 1.5 nm² of one glass, whose sites differ from each other and from other patches'. It has strained small rings, and hollows about 5 Å deep. Its CH₃ are crowded, so taking one off can also release strain.", "slab's_band_edges_from_the_vacuum_eV": {"r²SCAN+rVV10": {"highest_filled": -7.25, "lowest_empty": -1.11}, "HSE06-D3(BJ)": {"highest_filled": -7.93, "lowest_empty": -0.94}}}}, "precursor_on_the_clean_surfaces": {"Ru(0001)": {"cell": "1.01 nm², 64 atoms before the gas, 3×3 k-points and 510 eV", "doubts": ["Some of these results are doubtful; see the notes after them."], "whole_molecule": {"held_by": "4 bonds between its Ru and the face's Ru and 4 bonds between its C and the face's Ru", "shortest_distances_Å": {"its Ru to the face's Ru": 2.38, "its C to the face's Ru": 2.14}, "its_most_stretched_bond": "Ru–C, by 91%", "bader_charge_of_the_bound_molecule_e": -0.54, "binding_energy_eV": {"r²SCAN+rVV10": -3.4, "rev-vdW-DF2": -2.82, "optB88-vdW": -2.79, "spread": "0.61 eV (18%)"}, "vibrations": "calculated", "desorption": {"log10_rate_constant_per_second": {"r²SCAN+rVV10": [-23.3, -15.2, -9.8], "rev-vdW-DF2": [-16.3, -9.6, -5.1], "optB88-vdW": [-16.0, -9.3, -4.9], "spread": [7.3, 5.9, 4.9]}}}, "fastest_reaction_by_r²SCAN+rVV10_at_250_C": {"equation": "Ru(PhEt)(Et-chd) → Ru(PhEt)* + Et-chd*", "doubts": ["Some of these results are doubtful; see the notes after them."], "sort": "scission of its Ru–Et-chd bond", "lengths_at_its_top_Å": {"Ru–C, parting": 2.86}, "bader_charge_of_the_gas's_atoms_at_its_end_e": -0.43, "barrier_eV": {"r²SCAN+rVV10": 1.29, "rev-vdW-DF2": 1.16, "optB88-vdW": 0.97, "spread": "0.32 eV (25%)"}, "top_eV": {"r²SCAN+rVV10": -2.11, "rev-vdW-DF2": -1.66, "optB88-vdW": -1.82, "spread": "0.45 eV (21%)"}, "reaction_energy_eV": {"r²SCAN+rVV10": -4.92, "rev-vdW-DF2": -4.2, "optB88-vdW": -4.24, "spread": "0.72 eV (15%)"}, "vibrations": "calculated", "notes_on_the_results": {"doubts": ["Its saddle is that of one stage of the reaction, and wasn't joined to the reactants and the product, so a higher one may lie on the way.", "On its path the molecule comes near its periodic image, so the values include that contact."]}}, "notes_on_the_results": {"doubts": ["The bound molecule comes within 2.3 Å of its periodic image, so its energy includes that contact.", "The bound molecule has a bond far longer than in the gas (Ru–C, by 91%), so it's only loosely called whole. Its binding, and the barriers that count from it, are those of a molecule that has already opened or partly come apart."]}}, "methylated SiO₂": {"cell": "1.45 nm², 113 atoms before the gas, 1×1 k-points and 540 eV", "whole_molecule": {"held_by": "no bond or hydrogen bond, going by distances", "shortest_distances_Å": {"its H to the face's Si": 3.03}, "bader_charge_of_the_bound_molecule_e": 0.02, "binding_energy_eV": {"r²SCAN+rVV10": -0.73, "rev-vdW-DF2": -0.66, "optB88-vdW": -1.0, "HSE06-D3(BJ)": -0.85, "ωB97M-V": -0.85, "spread": "0.34 eV (47%)"}, "vibrations": "calculated", "desorption": {"log10_rate_constant_per_second": {"r²SCAN+rVV10": [11.0, 12.4, "at once"], "rev-vdW-DF2": [11.8, "at once", "at once"], "optB88-vdW": [7.7, 9.7, 11.1], "HSE06-D3(BJ)": [9.5, 11.2, 12.3], "ωB97M-V": [9.5, 11.2, 12.4], "spread": [4.1, null, null]}}}, "fastest_reaction_by_r²SCAN+rVV10_at_250_C": {"equation": "Ru(PhEt)(Et-chd) → Ru(PhEt)* + Et-chd", "doubts": ["Some of these results are doubtful; see the notes after them."], "sort": "loss of its Et-chd to the gas", "lengths_at_its_top_Å": {"Ru–C, parting": 3.45, "Ru–O, forming": 2.23}, "barrier_eV": {"r²SCAN+rVV10": 2.97, "rev-vdW-DF2": 2.97, "optB88-vdW": 2.85, "HSE06-D3(BJ)": 2.81, "ωB97M-V": 2.82, "spread": "0.16 eV (5%)"}, "top_eV": {"r²SCAN+rVV10": 2.24, "rev-vdW-DF2": 2.32, "optB88-vdW": 1.85, "HSE06-D3(BJ)": 1.96, "ωB97M-V": 1.97, "spread": "0.47 eV (21%)"}, "reaction_energy_with_the_by_product_in_the_gas_eV": {"r²SCAN+rVV10": 2.41, "rev-vdW-DF2": 2.7, "optB88-vdW": 2.39, "HSE06-D3(BJ)": 2.22, "ωB97M-V": 2.14, "spread": "0.56 eV (23%)"}, "vibrations": "calculated and estimated", "notes_on_the_results": {"doubts": ["A constrained structure stands in for its transition state, so its rate is rough."]}}}}, "co_reactant_on_the_clean_surface": {"Ru(0001)": {"cell": "1.01 nm², 64 atoms before the gas, 3×3 k-points and 510 eV", "doubts": ["Some of these results are doubtful; see the notes after them."], "whole_molecule": {"held_by": "2 bonds between its H and the face's Ru", "shortest_distances_Å": {"its H to the face's Ru": 1.7}, "its_most_stretched_bond": "H–H, by 28%", "bader_charge_of_the_bound_molecule_e": -0.07, "binding_energy_eV": {"r²SCAN+rVV10": -0.68, "rev-vdW-DF2": -0.51, "optB88-vdW": -0.43, "spread": "0.25 eV (37%)"}, "vibrations": "calculated", "desorption": {"log10_prefactor_per_second_at_250_C": 14.7, "log10_rate_constant_per_second": {"r²SCAN+rVV10": [7.1, 8.5, 9.5], "rev-vdW-DF2": [9.1, 10.2, 10.9], "optB88-vdW": [10.1, 11.0, 11.6], "spread": [3.0, 2.5, 2.1]}}}, "fastest_reaction_by_r²SCAN+rVV10_at_250_C": {"equation": "H₂ → H* + H*", "doubts": ["Some of these results are doubtful; see the notes after them."], "sort": "scission of its H–H bond", "lengths_at_its_top_Å": {"H–H, parting": 1.17}, "bader_charge_of_the_gas's_atoms_at_its_end_e": -0.56, "barrier_eV": {"r²SCAN+rVV10": 0.02, "rev-vdW-DF2": 0.03, "optB88-vdW": 0.04, "spread": "0.02 eV"}, "top_eV": {"r²SCAN+rVV10": -0.66, "rev-vdW-DF2": -0.48, "optB88-vdW": -0.38, "spread": "0.28 eV (42%)"}, "reaction_energy_eV": {"r²SCAN+rVV10": -1.38, "rev-vdW-DF2": -1.17, "optB88-vdW": -1.04, "spread": "0.34 eV (25%)"}, "vibrations": "calculated", "notes_on_the_results": {"doubts": ["By r²SCAN+rVV10 at 250 °C its H could return within a second, so its rate holds only if that H is carried off."]}}, "log10_rate_of_the_fastest_reaction_per_site_per_second": {"r²SCAN+rVV10": [6.3, 6.2, 6.2], "rev-vdW-DF2": [6.3, 6.2, 6.2], "optB88-vdW": [6.3, 6.2, 6.2], "spread": [0.0, 0.0, 0.0]}, "notes_on_the_results": {"doubts": ["The bound molecule has a bond far longer than in the gas (H–H, by 28%), so it's only loosely called whole."]}}}, "comparison": {"about": "These are calculated steps on ideal slabs, and no forecast of whether or where a film grows, even where the methods agree. A rule that we built on such steps called 22 of 50 published cases of selective deposition rightly (44%), where always saying “no selectivity” gets 25. What follows comes from the same states as the rates above. The precursor's uptake is how often an empty site gains it for at least a second. Where the bound molecule stays that long, every collision is assumed to count, less any that a calculated saddle before that state turns back. Otherwise it's the collisions times the chance of its likeliest reaction that leaves its central atom there. It has a range where a product can fall back or carry that atom off, or where the whole molecule, if it ignored its neighbours, would fill most sites but leaves within a second, as the further step that uses that state up takes a second or no time. Where r²SCAN+rVV10 has a by-product leave within that second, its calculated exit is the further step, and gives no range.", "log10_of_the_precursor's_uptake_on_Ru(0001)_over_that_on_methylated SiO₂": {"rev-vdW-DF2": [36.6, 31.1, 27.4], "optB88-vdW": [31.1, 26.6, 23.6]}, "at_250_C": "By r²SCAN+rVV10, on Ru(0001) the precursor binds by 3.4 eV and stays, and is assumed to be taken up at every collision, which is an upper limit, as any barrier on its way in is left out. On Ru(0001) its bound state already has a bond far longer than in the gas, and so is partly reacted. On methylated SiO₂ the precursor is taken up by reacting (Ru(PhEt)(Et-chd) → Ru(PhEt)* + Et-chd), at under 10^-10 s⁻¹. On methylated SiO₂ the top is no saddle, so the rate is rough. On methylated SiO₂ that reaction may have an easier way than the one that is given, so the rate may be too low. Its calculated uptake is at least tenfold faster on Ru(0001) by all 3 methods."}}